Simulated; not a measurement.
{"formula": "K2ZrGe2O7", "space_group": "C2/c", "property": "lattice thermal conductivity", "of": {"temperature_K": 300}, "method": {"name": "the phonons' Boltzmann equation with three-phonon, four-phonon and isotope scattering, and wave-like tunnelling between branches, on forces from r²SCAN", "program": "The DFT code, phono3py 4.13 and FourPhonon 1.3, with our own scripts for the force constants", "known_error": "In our test of r²SCAN near 300 K on 44 crystals that are bonded in three dimensions, it lay typically 13% above single crystals' measured values and 50% above polycrystals', and one in ten was off by a factor of 2."}, "notes": ["The conductivity is a mean over directions, for the perfect lattice as it is at 0 K, whether or not that survives to this temperature.", "The force constants were fitted to the forces in 70 randomly displaced supercells, with Born charges found by perturbation theory with r²SCAN.", "The strongest bonds set the cubic forces' share, which says little of a loosely held atom.", "The carriers' medians are weighted by the heat that each mode carries, and that of the free path needn't be the product of the other two. These medians follow whichever modes still carry the heat, so more scattering can raise them.", "Branches are counted from the lowest at each wavevector.", "The phonons' mesh has 270 wavevectors, and a listed mode's share of the heat is that of all its equivalent wavevectors together. The modes nearest Γ also stand for the longer waves that the mesh misses, so their shares, and those of the lowest frequencies, depend on the mesh. The four-phonon rates are sampled at random, so the lifetime and share of a mode that is scattered mostly that way can be far off.", "Tunnelling between branches is in the conductivity, and is left out of the shares of the heat and of the medians.", "An element's sites are numbered in the order in which the structure lists them.", "Wavevectors q are in the reciprocal axes of the conventional cell.", "The remaining notes are on the crystal's structure and ground state.", "The gap in r²SCAN is typically 20 to 30% too narrow, by our tests."], "structure": {"cell": {"a": 9.992, "b": 5.56, "c": 12.964, "beta": 105.21}, "sites": [["K", "8f", 0.1502, 0.2088, 0.6795], ["Zr", "4c", 0.25, 0.25, 0], ["Ge", "8f", 0.0363, 0.2811, 0.3781], ["O", "4e", 0, 0.1391, 0.25], ["O", "8f", 0.1221, 0.4488, 0.8716], ["O", "8f", 0.1268, 0.3404, 0.1022], ["O", "8f", 0.1319, 0.0599, 0.4587]], "relaxed_in": "r²SCAN", "starting_structure": "a measured one from the Crystallography Open Database"}, "values": {"conductivity_W_per_m_K": 2.1, "conductivity_by_axis_W_per_m_K": {"a": 2.3, "b": 2.2, "c": 2.0}, "principal_conductivities_W_per_m_K": [1.8, 2.2, 2.3], "isotopically_pure_conductivity_W_per_m_K": 2.1, "conductivity_in_100_nm_grains_W_per_m_K": 1.9, "conductivity_by_axis_within_one_100_nm_grain_W_per_m_K": {"a": 2.0, "b": 1.9, "c": 1.7}, "frequency_below_which_heat_is_carried_in_100_nm_grains_cm-1": {"50%": 72, "90%": 285}, "percent_of_heat_by_the_lowest_three_branches_in_100_nm_grains": 43, "lattice_thermal_diffusivity_mm2_per_s": 0.95, "isochoric_heat_capacity_MJ_per_m3_K": 2.22, "heat_carriers": {"median_free_path_nm": 7.9, "median_speed_km_per_s": 2.6, "median_lifetime_ps": 3.4, "percent_of_heat_capacity_that_carries_half_the_heat": 1.1}, "frequency_below_which_heat_is_carried_cm-1": {"50%": 60, "90%": 262}, "percent_of_heat_by_frequency_cm-1": {"0 to 50": 39, "50 to 100": 28, "100 to 150": 11, "150 to 200": 6, "200 to 250": 5, "250 to 300": 4, "300 to 350": 2, "350 to 400": 2, "over 400": 4}, "percent_of_heat_by_branch": {"1": 15, "2": 22, "3": 12, "4": 8, "5": 4, "6": 2, "7 to 72": 37}, "modes_that_carry_the_most_heat": [{"branch": 3, "at": "q = (1/5, 0, 0)", "equivalent_wavevectors": 2, "frequency_cm-1": 42, "speed_km_per_s": 6.4, "lifetime_ps": 13, "percent_of_heat": 4.8}, {"branch": 2, "at": "q = (0, 1/9, 1/3)", "equivalent_wavevectors": 4, "frequency_cm-1": 40, "speed_km_per_s": 3.4, "lifetime_ps": 13, "percent_of_heat": 2.8}, {"branch": 3, "at": "q = (0, 1/9, 0)", "equivalent_wavevectors": 2, "frequency_cm-1": 39, "speed_km_per_s": 5.5, "lifetime_ps": 9.6, "percent_of_heat": 2.6}, {"branch": 2, "at": "q = (1/5, 1/9, 0)", "equivalent_wavevectors": 4, "frequency_cm-1": 34, "speed_km_per_s": 3.5, "lifetime_ps": 13, "percent_of_heat": 2.6}, {"branch": 2, "at": "q = (0, 1/9, 0)", "equivalent_wavevectors": 2, "frequency_cm-1": 24, "speed_km_per_s": 3.4, "lifetime_ps": 24, "percent_of_heat": 2.4}, {"branch": 2, "at": "q = (0, 0, 1/3)", "equivalent_wavevectors": 2, "frequency_cm-1": 28, "speed_km_per_s": 2.9, "lifetime_ps": 19, "percent_of_heat": 2.1}, {"branch": 2, "at": "q = (1/5, 1/9, −1/3)", "equivalent_wavevectors": 4, "frequency_cm-1": 42, "speed_km_per_s": 3.3, "lifetime_ps": 10, "percent_of_heat": 2.0}, {"branch": 4, "at": "q = (0, 0, 1/3)", "equivalent_wavevectors": 2, "frequency_cm-1": 45, "speed_km_per_s": 4.8, "lifetime_ps": 5.8, "percent_of_heat": 1.7}], "heat_capacity_weighted_anharmonic_linewidth_percent_of_frequency": 3.1, "cubic_forces_at_classical_thermal_displacements_percent_of_harmonic": 16, "four_phonon_percent_of_heat_carrying_phonons_scattering": 21, "tunnelling_percent_of_conductivity": 26}, "ground_state": {"method": "r²SCAN", "program": "dft", "energy_above_hull_meV_per_atom": 0, "magnetic_order": "none"}, "notes_on_the_results": {"notes": ["The direction of the lowest principal value lies 19° from the normal to a and b.", "The conductivity would be 24% higher without four-phonon scattering, and unchanged in the relaxation-time approximation.", "Our own correction for the longest sound waves, which phono3py's mesh samples poorly, gives 10% of the conductivity.", "The grains' walls are taken to scatter every phonon. The conductivity in grains includes 0.54 W/(m K) of tunnelling, which was calculated again with the walls' scattering added to the modes' widths. The values by axis within one grain include tunnelling.", "Tunnelling isn't calculated again for the mean values without four-phonon scattering and with one isotope of each element, but is held at 0.54 W/(m K).", "By the fitted force constants, the lowest optical mode at Γ is 53 cm⁻¹, moving the atoms mostly along a, with 32% of its kinetic energy on Ge, 31% on O (12% on O3 and 11% on O4) and 28% on Zr; and the lowest mode of the waves that double the cell, at q = (0, 0, 1/2), is 35 cm⁻¹, moving the atoms mostly along a, with 32% of its kinetic energy on Ge, 28% on O, 24% on Zr and 16% on K. Under 40 cm⁻¹ the fit can be off by tens of cm⁻¹, and can hide a weak instability. A mode can be low because its atoms are heavy, so these shares needn't show which atom is held most loosely.", "A separate calculation of its harmonic spectrum, by frozen waves, found no imaginary mode at its own wavevectors."]}, "run_times": {"this_property": ["Drawing of randomly displaced supercells: 3 s on 4 vCPUs (AMD EPYC).", "r²SCAN single point, 70 runs: from 7 s (72 atoms, 4 k-points) to 30 s (120 atoms, 6 k-points) on 16 vCPUs (AMD EPYC), summing to 17 min.", "r²SCAN single point, 4 runs (72 atoms, 3 k-points): 19 to 20 s each on 4 vCPUs (AMD EPYC), summing to 77 s.", "r²SCAN DFPT permittivity and Born charges with their ground state (24 atoms, 32 k-points, further k-points of its own for the field's response): 30 s on 16 vCPUs (Intel Xeon).", "phono3py and FourPhonon, phonon Boltzmann transport with three-phonon scattering and randomly sampled four-phonon processes, after a fit of force constants to given forces (24 atoms, 270 three-phonon q-points): 7.2 min on 16 vCPUs (Intel Xeon).", "Together these used 6.6 vCPU-hours."]}}